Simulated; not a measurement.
{"title": "K dissolved in Mo₂C", "series": ["Guests in Mo₂C, on the Mo site", "K in conducting carbides, on a metal's site"], "method": "Plane-wave PAW DFT in our DFT code, in a neutral periodic cell of the ideal crystal, of fixed size, at 0 K, with no zero-point energy or spin–orbit coupling. The learned potentials PET-MAD-S 1.6 and PET-OMat-S 1.0 proposed starting structures, and give none of the values. r²SCAN relaxed them with quicker settings: a 2×2×2 k-mesh, a smearing of 0.2 eV, coarser grids, larger cores for a host's late metals, and plane waves that fade out around 390 eV. r²SCAN's energies are single points at those structures, on a 6×6×5 mesh (interpolated from a coarser one) with that cutoff at 450 eV and a search for lower electronic and magnetic states, and are extrapolated from a smearing of 0.1 eV to none. PBEsol, RPBE and optB86b-vdW gave single points on the coarse mesh, with spin only where r²SCAN has moments and with those structures stretched to each one's own lattice, and take r²SCAN's correction for the mesh.", "definitions": "A solution energy is that of putting one guest atom in the crystal, and is positive where that costs energy. The guest comes from body-centred cubic K. A removed host atom goes to a reservoir at either of two limits. Each is where the host meets that pure element (body-centred cubic Mo; diamond) or, if that comes first, where the other element's vacancies cost nothing. Each method has its own limits, which are named as in r²SCAN. These are outer bounds, which ignore antisites, the host's other compounds and any that the guest would form. A relaxation volume is by how much the defect would swell the crystal at a fixed shape (which the bulk modulus also assumes), from the cell's pressure. The strain energy is roughly what that swelling would take off the solution energy, and hasn't been taken off. A route's highest saddle includes the making of any vacancy, and so is its activation energy in equilibrium, along its easiest direction. Routes and sites that aren't listed aren't compared, and may be lower.", "known_errors": "These solution energies haven't been checked against measurements. In compounds, activation energies were on average 51% off the measured ones, and 9 of 10 were too high. That misses our mark for the values. In tests, a final mesh 1.6 times as dense moved 9 solution energies by 0.03 eV on average (0.9% of their size, and 0.06 eV at most). Cells of twice the size moved 15 solution energies by 0.05 eV on average (1.4% of their size, and 0.19 eV at most). VASP in our DFT code's place moved 9 solution energies by 0.01 eV on average (0.3% of their size, and 0.03 eV at most).", "host": {"name": "Mo₂C", "structure": "anti-α-PbO₂ type", "space_group": "Pbcn (60)", "r²SCAN lattice constants, Å": [4.725, 6.052, 5.209], "r²SCAN bulk modulus, GPa": 308, "supercell": "144 sites, at least 12.05 Å from their images", "formation energy, eV per atom": {"r²SCAN": -0.17, "PBEsol": -0.2, "RPBE": -0.18, "optB86b-vdW": -0.19}, "r²SCAN mean Bader charges, e": {"Mo": 0.8, "C": -1.61}, "r²SCAN chemical potentials, in eV from the pure elements'": {"Mo-rich": {"Mo": 0.0, "C": -0.51}, "C-rich": {"Mo": -0.25, "C": 0.0}}}, "sites": {"on the Mo site": {"solution energy, eV": {"against pure Mo": {"r²SCAN": 5.74, "PBEsol": 6.0, "RPBE": 6.08, "optB86b-vdW": 5.67}, "Mo-rich": {"r²SCAN": 5.74, "PBEsol": 6.0, "RPBE": 6.08, "optB86b-vdW": 5.67}, "C-rich": {"r²SCAN": 5.49, "PBEsol": 5.69, "RPBE": 5.81, "optB86b-vdW": 5.39}}, "agreement": "r²SCAN, PBEsol, RPBE and optB86b-vdW put its value against pure Mo from 5.67 to 6.08 eV, a spread of 7% of r²SCAN's value.", "in r²SCAN": {"guest's nearest atoms' distances, Å": {"C": [2.35, 2.37, 2.39], "Mo": [2.83, 2.87, 2.94, 2.96, 3.04]}, "guest's Bader charge, e": 0.53, "guest's Bader volume, Å³": 12.5, "guest's moment, μB": 0.0, "relaxation volume, Å³": 9.6, "those distances in the perfect crystal, Å": {"C": [2.1, 2.1, 2.13]}, "guest's distance from the site, Å": 0.3, "largest move of a host atom, Å": 0.26, "strain energy of the fixed cell, eV": 0.05, "atoms around the guest (x y z from it, Å)": "C 1.04 -1.81 -1.08; C -1.57 -0.11 1.77; C -1.57 1.48 -1.02; Mo 2.26 1.51 0.81; Mo 2.12 -0.18 -1.93; Mo 2.24 -1.80 0.65; Mo -0.31 1.36 2.61; Mo -0.39 3.01 -0.10; Mo -0.35 1.44 -2.74; Mo -2.68 1.39 0.77; Mo -0.40 -1.70 2.59; Mo -0.24 -3.19 -0.12; Mo -2.65 -1.64 0.80; Mo -0.26 -1.71 -2.72; Mo -2.73 -0.01 -1.89; C 0.82 2.86 1.60"}}}, "compared": {"Mo-rich": {"each route's highest saddle over the guest on its lowest site, or in a pair with a vacancy where that lies lower, eV": {"by Mo vacancies": {"r²SCAN": 4.58, "PBEsol": 5.21, "RPBE": 4.54, "optB86b-vdW": 4.92}}, "such a pair's depth under the lowest site, with its vacancy paid for and with no clusters, eV": {"on Mo sites": {"r²SCAN": 0.0, "PBEsol": -0.47, "RPBE": -0.1, "optB86b-vdW": -0.34}}}, "C-rich": {"each route's highest saddle over the guest on its lowest site, or in a pair with a vacancy where that lies lower, eV": {"by Mo vacancies": {"r²SCAN": 4.58, "PBEsol": 4.91, "RPBE": 4.44, "optB86b-vdW": 4.64}}, "such a pair's depth under the lowest site, with its vacancy paid for and with no clusters, eV": {"on Mo sites": {"r²SCAN": 0.26, "PBEsol": -0.16, "RPBE": 0.18, "optB86b-vdW": -0.06}}}}, "run_times": ["r²SCAN relaxation of the perfect supercell, in our DFT code (144 atoms): 133 s on 16 vCPUs (AMD EPYC).", "r²SCAN single points at the full cutoff, on the fine mesh with a search for lower electronic states, and on the coarse mesh, in our DFT code (144 atoms): 696 s on 32 vCPUs (AMD EPYC).", "single points in PBEsol, RPBE, optB86b-vdW, in our DFT code (144 atoms): 395 s on 8 vCPUs (AMD EPYC).", "relaxations of a reference crystal or molecule in each functional, in our DFT code, 8 runs (1 to 12 atoms): 5 to 66 s each on 8 vCPUs (AMD EPYC, Intel Xeon).", "a search for single sites' forms with the learned potential PET-OMat-S 1.0, which only proposes structures (144 atoms): 55 s on 4 vCPUs (AMD EPYC).", "r²SCAN relaxations of one site, in our DFT code (144 atoms): 221 s on 8 vCPUs (AMD EPYC 9755).", "r²SCAN single points at the full cutoff, on the fine mesh with a search for lower electronic states, and on the coarse mesh, in our DFT code (144 atoms): 44 s on one H100.", "single points in PBEsol, RPBE, optB86b-vdW, in our DFT code (144 atoms): 13 s on one H100."]}